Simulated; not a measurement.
{"step": "AlH2Cl* → AlHCl* + H*", "face": "IrAl(110)", "about": "Part of a network of reactions for the thermal atomic layer deposition of IrAl on itself. The slab was cut from the crystal at rev-vdW-DF2's lattice (a = 3.006 Å), and is 6.5 Å thick, with its lowest 50% of atoms held and Al and Ir outermost. In rev-vdW-DF2 it had the lowest surface energy, by only 1 to 3%, of 8 endings of 5 low-index faces that aren't polar, each in its smallest cell, at chemical potentials midway between those of the film's equilibria with its two neighbouring solids. In rev-vdW-DF2's tests of this slab with Cl, CO and an adatom, a finer k-mesh than the energies' moved an energy of adsorption by up to 0.04 eV (2.2%), a wider cell (where the site was the same) by 0.02 eV (1.0%), and more held layers by 0.08 eV (4.1%), where the percentages are of those energies' mean size.", "method": "Plane-wave PAW DFT in our DFT code. rev-vdW-DF2 made the structures and vibrations, from starts that learned potentials proposed, and r²SCAN+rVV10, optB88-vdW and RPBE are single points on those structures. optB88-vdW is close kin to rev-vdW-DF2, so their agreement shows little, and RPBE has no dispersion, so it binds large fragments too weakly. A star marks what is adsorbed. Each fragment is alone in its cell on a clean face, where a film that grows is crowded and rough. Energies are electronic, with no zero-point energy unless they say so. The slab is Al32Ir32, with its lowest 32 atoms held, in a cell of 1.02 nm² by 22.5 Å, with a dipole correction. Its k-mesh is 2×2 shifted for structures and 3×3 for energies, which are extrapolated from a Gaussian smearing of 0.2 eV. Each energy had a search for lower electronic states. rev-vdW-DF2's also tested for a magnet, and the other methods have spin only where it found one. Wavenumbers are with the slab held still, so by the reduced mass the stretch of a bond to one of its atoms is too low, by up to about half where that atom is much the lighter. Reactants and products are each at their lowest found, and apart, from runs that aren't among those timed here. Free molecules and solids were relaxed in rev-vdW-DF2 too, in cells and meshes of their own, and each method has one cutoff for them and the slab. Atoms count as bonded within 1.22 times the sum of their covalent radii plus 0.1 Å, and hollows of different stacking aren't told apart.", "search": "The learned potential PET-MAD began 18 scans and 40 guesses with the bonds half made, and refined the lowest, which it also tried at 24 other places. Another learned potential climbed from 32 copies of the lowest tops. DFT tried 1 of the lowest paths, and a lower one may exist. Moves between sites and conformers are taken to be faster than the step. One calculator jumped between all these structures, which is the likely cause of any warning on its trajectory's energy.", "known_errors": ["Against 15 barriers of small molecules on Ru, Rh, Ir and NiAl, derived from measurements (three are those of functionals that match molecular beams, one of them RPBE), the mean absolute error was 0.41 eV (46% of the mean size) in rev-vdW-DF2, 0.50 (55%) in r²SCAN+rVV10, 0.35 (39%) in optB88-vdW and 0.16 (18%) in RPBE. On average rev-vdW-DF2 put the 7 from the gas 0.56 eV (77%) too low, the 5 splittings on the surface 0.29 eV (31%) too low and the 3 recombinations 0.28 eV (22%) too high. In rev-vdW-DF2, 29 differences between them of over 0.2 eV (0.87 on average) were 58% off, and 86% had the right sign. So rev-vdW-DF2 missed our pass mark (0.2 eV and 25%, with differences under 50% off and 85% right in sign). RPBE met it. Trends between faces are barely tested. No measured case had a halogen, a precursor or a large ligand, or was on Mo or a silicide.", "In all 26 whole reactions that were checked against tabulated enthalpies (of metal halides, carbonyls and RuO₄), all four methods put the way from the gaseous precursor to the film too far uphill, by a mean 1.6 to 1.9 eV a molecule (47% to 57% of the mean size). Their spread doesn't show this error, and how it's shared among the steps is unknown.", "A random 162 steps were searched again on PET-MAD alone, about three times as hard and from another seed. In rev-vdW-DF2 its top was over 0.1 eV lower (about 14% of a typical barrier) in 24, and that much higher in 11. Only 10 of the lower ones were converged saddles that lead to the products, and those were at most 0.5 eV lower.", "As a test of the program alone, VASP made r²SCAN+rVV10 single points on the same structures for 1099 steps of smaller fragments without spin. Its barriers differed from our DFT code's by a mean 0.004 eV (0.6% of their mean size), and by at most 0.03."], "outcome": "The top is a saddle that was converged on DFT's forces, with a negative curvature along its mode. DFT relaxations from its two sides gave the structures before and after it. Those could stop at 0.05 eV/Å, so either may be a shelf and no true minimum. The Al–H distance is already 2.08 Å in the minimum before this saddle, as such a bond is stretched in the reactant too.", "top_above_the_reactants_eV": {"rev-vdW-DF2": 0.11, "r²SCAN+rVV10": 0.13, "optB88-vdW": 0.12, "RPBE": 0.1, "range": "0.03 eV, 26% of their mean size (0.02 eV without RPBE)"}, "top_above_the_free_molecule_eV": {"rev-vdW-DF2": -3.5, "r²SCAN+rVV10": -4.08, "optB88-vdW": -3.27, "RPBE": -2.99, "range": "1.09 eV, 32% of their mean size (0.81 eV without RPBE)", "signs": "agree"}, "reaction_energy_eV": {"rev-vdW-DF2": -0.25, "r²SCAN+rVV10": -0.22, "optB88-vdW": -0.26, "RPBE": -0.25, "range": "0.04 eV, 16% of their mean size (0.04 eV without RPBE)", "signs": "agree"}, "rates": {"about": "By transition-state theory, at kT/h over the highest in free energy of the top and the two sides, with no tunnelling, diffusion or count of equivalent paths. Where two fragments meet, a constant is per site, and is to be multiplied by both coverages. The adsorbate's atoms vibrate harmonically on a rigid slab, with imaginary modes and those under 50 cm⁻¹ raised to that, which understates the entropy of what is loosely bound.", "°C": [200, 300, 400], "forward": {"rev-vdW-DF2_zero_point_change_to_the_top_eV": -0.07, "rev-vdW-DF2_prefactor_over_the_top_at_300_°C_per_s": "5.2e+13", "log10_rate_constant_per_s": {"rev-vdW-DF2": [13.0, 13.1, 13.1], "r²SCAN+rVV10": [13.0, 13.1, 13.1], "optB88-vdW": [13.0, 13.1, 13.1], "RPBE": [13.0, 13.1, 13.1], "range": [0.0, 0.0, 0.0], "range_without_RPBE": [0.0, 0.0, 0.0]}}, "backward": {"rev-vdW-DF2_zero_point_change_to_the_top_eV": -0.05, "rev-vdW-DF2_prefactor_over_the_top_at_300_°C_per_s": "1.5e+13", "log10_rate_constant_per_s": {"rev-vdW-DF2": [9.6, 10.2, 10.6], "r²SCAN+rVV10": [10.0, 10.5, 10.8], "optB88-vdW": [9.5, 10.1, 10.5], "RPBE": [9.6, 10.2, 10.6], "range": [0.5, 0.4, 0.3], "range_without_RPBE": [0.5, 0.4, 0.3]}}, "from_the_gas": {"about": "Of an ideal gas that is trapped at every collision, and then either leaves or takes this step, on 15 sites a nm².", "collisions_per_site_and_s_at_10_Pa": [10000.0, 9100.0, 8400.0], "log10_chance_per_collision": {"rev-vdW-DF2": [0.0, 0.0, 0.0], "r²SCAN+rVV10": [0.0, 0.0, 0.0], "optB88-vdW": [0.0, 0.0, 0.0], "RPBE": [0.0, 0.0, 0.0], "range": [0.0, 0.0, 0.0], "range_without_RPBE": [0.0, 0.0, 0.0]}}}, "in_rev-vdW-DF2": {"apart": {"AlH2Cl*": "Al to 2 Al and 2 Ir; H to 1 Ir (×2)", "AlHCl*": "Al to 2 Al and 2 Ir; H to 1 Ir", "H*": "H to 1 Ir"}, "along_the_path": {"before": {"eV_against_the_top_on_the_structures_mesh": -0.1, "parting_Al1–H3_Å": 2.08, "bonded": "Al to 2 Al and 2 Ir; H to 1 Ir (×2)"}, "top": {"eV_against_the_top_on_the_structures_mesh": 0.0, "parting_Al1–H3_Å": 2.73, "bonded": "Al to 2 Al and 2 Ir; H to 1 Ir (×2)"}, "after": {"eV_against_the_top_on_the_structures_mesh": -0.05, "parting_Al1–H3_Å": 3.09, "bonded": "Al to 2 Al and 2 Ir; H to 2 Ir; H to 1 Ir"}}, "at_the_top": {"bonds_to_the_slab_Å": {"Al1–Ir(s)": [2.4, 2.46], "Al1–Al(s)": [2.92, 2.94], "H3–Ir(s)": [1.68], "H4–Ir(s)": [1.64]}, "own_bonds_Å": {"Al1–Cl2": 2.09}, "bader_charge_e": 0.92, "bader_charges_e": {"Al1": 2.03, "Cl2": -0.79, "H3": -0.11, "H4": -0.2}, "work_function_eV": {"clean": 5.22, "with_it": 5.22}, "d_band_centre_of_the_bonded_atoms_when_clean_eV": -1.69, "largest_move_of_a_slab_atom_Å": 0.2, "wavenumbers_cm-1": "409i 35 51 65 143 206 218 249 585 616 1733 1943", "structure_Å": "Al1 0.00 0.00 1.82; Cl2 0.01 0.01 3.91; H3 -1.48 -2.20 1.14; H4 1.10 1.73 1.54; Al(s) -1.78 1.33 -0.10; Al(s) 1.83 -1.23 -0.10; Ir(s) -0.87 -1.21 -0.06; Ir(s) 0.93 1.32 -0.05"}}, "notes": ["No barrier was sought between the gas and its adsorbed state."], "doubts": ["Some of these results are doubtful; see the notes after them."], "notes_on_the_results": {"doubts": ["AlHCl* is 0.77 eV higher in rev-vdW-DF2 in the lowest pose found with no bond past the usual limit."]}, "run_times": ["a search for a fragment's poses with the learned potential PET-MAD (68 atoms): 187 s on 16 vCPUs (Intel Xeon).", "a search for a step's saddles with the learned potential PET-MAD (68 atoms): 307 s on 16 vCPUs (AMD EPYC).", "rev-vdW-DF2 search for a saddle and its ends in our DFT code, with the learned potential PET-MAD choosing the steps, 2 runs (68 atoms): 124 to 695 s each on 16 vCPUs (AMD EPYC, Intel Xeon).", "rev-vdW-DF2 relaxation of a slab in our DFT code (64 atoms): 18 s on 16 vCPUs (AMD EPYC).", "rev-vdW-DF2 single point on a slab in our DFT code, with a search for lower electronic states, 3 runs (64 to 68 atoms): 18 to 368 s each on 16 vCPUs (AMD EPYC).", "r²SCAN+rVV10 single point on a slab in our DFT code, with a search for lower electronic states, 2 runs (64 to 68 atoms): 67 to 94 s each on 16 vCPUs (AMD EPYC).", "optB88-vdW single point on a slab in our DFT code, with a search for lower electronic states, 2 runs (64 to 68 atoms): 24 to 43 s each on 16 vCPUs (AMD EPYC, Intel Xeon).", "RPBE single point on a slab in our DFT code, with a search for lower electronic states, 2 runs (64 to 68 atoms): 18 to 22 s each on 16 vCPUs (AMD EPYC).", "searches for saddles and their ends with a learned potential, and not DFT (68 atoms): 18 s on one shared H100.", "rev-vdW-DF2 force constants of an adsorbate by finite differences in our DFT code (68 atoms): 231 s on 16 vCPUs (AMD EPYC)."]}